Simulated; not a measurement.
{"formula": "Cs2Bi2ZnS5", "space_group": "Pnma", "property": "band gap", "method": {"name": "HSE06, without phonons or spin–orbit coupling, but for the values that name the coupling", "program": "dft", "known_error": "In our tests on 56 compounds of Tl, Pb or Bi, HSE06 without spin–orbit coupling missed the measured gap by 0.5 eV on average, and was usually too wide."}, "notes": ["HSE06's band edges were sought on its k-mesh, at points where the ground state's bands lie at or near their edges, and where its own levels pointed to a narrower gap. So a place that symmetry doesn't fix is usually taken from those bands, and is only rough.", "The change that spin–orbit coupling makes to the gap is from HSE06 made self-consistent with it.", "HSE06's band edges weren't searched for again with the coupling, so its gap with that may really be narrower.", "In our tests on 16 gaps under 4 eV, HSE06 with the coupling was 0.2 eV narrower than measured on average, and it can be 1 eV narrower in an ionic crystal.", "Coordinates of k are in the reciprocal axes of the conventional cell."], "caution": "The crystal's structure or ground state is in some doubt; see the notes after the results.", "structure": {"cell": {"a": 15.819, "b": 4.09, "c": 18.151}, "sites": [["Cs", "4c", 0.0059, 0.25, 0.122], ["Cs", "4c", 0.4601, 0.25, 0.8807], ["Bi", "4c", 0.2512, 0.25, 0.5171], ["Bi", "4c", 0.2921, 0.25, 0.1987], ["Zn", "4c", 0.2045, 0.25, 0.8562], ["S", "4c", 0.107, 0.25, 0.7576], ["S", "4c", 0.1401, 0.25, 0.9719], ["S", "4c", 0.2155, 0.25, 0.3451], ["S", "4c", 0.3194, 0.25, 0.6496], ["S", "4c", 0.3672, 0.25, 0.0619]], "relaxed_in": "r²SCAN+rVV10", "starting_structure": "a calculated one from the Materials Project"}, "values": {"band_gap_eV": 2.4, "gap_type": "indirect", "valence_top_at": "near k = (0, 0.2, 0)", "conduction_bottom_at": "Γ", "least_direct_gap_eV": 2.48, "least_direct_gap_at": "Γ", "band_gap_with_spin_orbit_eV": 1.74, "least_direct_gap_with_spin_orbit_eV": 1.82}, "ground_state": {"method": "r²SCAN+rVV10", "program": "dft", "energy_above_hull_meV_per_atom": 0, "band_gap_eV": 2.0, "band_gap_with_spin_orbit_eV": 1.39, "magnetic_order": "none"}, "notes_on_the_results": {"notes": ["The remaining notes are on the crystal's structure and ground state.", "The ground state's band edges weren't searched for again with spin–orbit coupling, so its gap with that may be too wide."]}, "run_times": {"this_property": ["HSE06 single point with band energies, 2 runs (40 atoms, 4 k-points): 29 s (bands at 2 k-points) and 46 s (bands at 9 k-points) on 32 vCPUs.", "HSE06+SOC single point with band energies (40 atoms, 4 k-points, bands at 2 k-points): 3.3 min on 32 vCPUs (Intel Xeon).", "Together these used 2.4 vCPU-hours."]}}